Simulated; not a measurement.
{"formula": "La2Au5Ge3", "space_group": "Ibam", "property": "relaxed structure and formation energy", "method": {"name": "r²SCAN", "program": "our DFT code", "known_error": "On alloys and other crystals with few anions or none in our tests, it missed measured formation enthalpies by 0.05 eV per atom and volumes by 1.5% on average. Its competing phases and elements may have used any of our builds. Put on one zero, their energies agreed within 0.13 meV per atom in nine of ten, but about one magnetic run in fifty ended in another state."}, "notes": ["A learned potential took the relaxation's first steps, and DFT finished it. No distortion of lower symmetry was looked for, except any that an order of spins or orbitals brings, so the crystal may be unstable against one.", "The values with spin–orbit coupling rest on a further run, with no atom moved. All the others leave it out. In our tests on six compounds, our DFT code and VASP differed by 0.01 eV per atom on average in the coupling's effect on the formation energy.", "The hull is built from a list of measured and predicted phases of these elements, in the same method. Most of those were relaxed by a learned potential and then loosely by DFT, which in a few left the potential's cell as it was.", "In our tests the cohesive energies of 22 transition metals missed by 0.4 eV per atom on average, and a compound carries its elements' errors in proportion.", "The states at the Fermi level are averaged over about 0.1 eV.", "A label such as Au1 counts that element's sites, in the structure's order.", "The formation energy is relative to double hcp La, fcc Au and diamond Ge.", "Our list of phases has no other structure of this formula, so none was compared."], "values": {"formation_energy_eV_per_atom": -0.643, "energy_above_hull_meV_per_atom": 6, "cohesive_energy_eV_per_atom": 4.3, "band_gap_eV": 0.0, "states_at_fermi_level_per_eV_per_atom": 0.4, "unenhanced_sommerfeld_coefficient_mJ_per_K2_per_mol_of_atoms": 0.94, "density_g_per_cm3": 11.55, "volume_Å3_per_atom": 21.28, "magnetic_order": "none", "formation_energy_with_spin_orbit_eV_per_atom": -0.664, "band_gap_with_spin_orbit_eV": 0.0, "states_at_fermi_level_with_spin_orbit_per_eV_per_atom": 0.4, "dimensions_of_bonding": 3, "is_polar": false, "nearest_neighbours_Å": {"Au–Ge": 2.47, "La–Au": 3.39}, "neighbours": {"La": "10 Au at 3.39 to 3.53 Å and 6 Ge (2 at 3.41, 3 at 3.42 and 1 at 3.44 Å) [1 more Ge at 4.10 Å]", "Au1": "4 Ge at 2.64 Å, 4 Au (2 at 3.01 and 2 at 3.18 Å) and 4 La at 3.52 Å", "Au2": "2 Ge at 2.59 Å, 5 Au (2 at 2.79, 1 at 3.01 and 2 at 3.18 Å) and 4 La (2 at 3.39 and 2 at 3.47 Å) [1 more Ge at 3.44 Å]", "Au3": "3 Ge (1 at 2.47 and 2 at 2.56 Å), 2 Au at 2.79 Å and 4 La (2 at 3.41, 1 at 3.43 and 1 at 3.53 Å)", "Ge1": "4 Au at 2.56 Å, 2 Ge at 3.18 Å and 4 La at 3.41 Å", "Ge2": "5 Au (1 at 2.47, 2 at 2.59 and 2 at 2.64 Å) and 4 La (3 at 3.42 and 1 at 3.44 Å) [1 more La at 4.10 Å]"}, "lowest_mixture_of_other_formulas": [{"formula": "LaAu2Ge2", "space_group": "I4/mmm", "share_of_atoms": 0.696, "formation_energy_eV_per_atom": -0.643, "structure_is_by_analogy": true}, {"formula": "La14Au51", "space_group": "P-6", "share_of_atoms": 0.283, "formation_energy_eV_per_atom": -0.712, "structure_is_from": "the Materials Project"}, {"formula": "Ge", "share_of_atoms": 0.022}], "energy_above_that_mixture_meV_per_atom": 6}, "structure": {"cell": {"a": 10.377, "b": 12.899, "c": 6.359}, "sites": [["La", "8j", 0.2426, 0.3713, 0], ["Au", "4a", 0, 0, 0.25], ["Au", "8g", 0, 0.2334, 0.25], ["Au", "8j", 0.1242, 0.6195, 0], ["Ge", "4b", 0.5, 0, 0.25], ["Ge", "8j", 0.1373, 0.1202, 0]], "relaxed_in": "r²SCAN", "before_relaxation": {"source": "a calculated one from the Alexandria database", "space_group": "Ibam", "cell": {"a": 10.458, "b": 12.975, "c": 6.426}, "sites": [["La", "8j", 0.2431, 0.3717, 0], ["Au", "4a", 0, 0, 0.25], ["Au", "8g", 0, 0.2339, 0.25], ["Au", "8j", 0.1247, 0.6193, 0], ["Ge", "4b", 0.5, 0, 0.25], ["Ge", "8j", 0.1374, 0.1204, 0]]}}, "notes_on_the_results": {"notes": ["The relaxed crystal is itself among the listed phases, one from Alexandria.", "No lower state came from starting with parallel or opposed spins."]}, "run_times": {"relaxation_and_ground_state": ["The learned potential PET-MAD, first guess at the structure, which DFT may not use (20 atoms): 14 s on 4 vCPUs (AMD EPYC).", "Our DFT code, r²SCAN single point, 11 runs: from 24 s (20 atoms, 96 k-points, light settings) to 3.1 min (20 atoms, 96 k-points, spin-polarised, light settings) on 4 vCPUs, summing to 15 min.", "Our DFT code, r²SCAN relaxation (20 atoms, 96 k-points, 5 steps): 5 s on one H100 GPU.", "Our DFT code, r²SCAN single point with band energies (20 atoms, 96 k-points, bands at 116 k-points): 1.7 min on 4 vCPUs (Intel Xeon 6975P-C).", "Our DFT code, r²SCAN single point with density of states (20 atoms, 45 k-points, 360-point k-mesh for the density of states): 66 s on 4 vCPUs (Intel Xeon 6975P-C).", "Our DFT code, r²SCAN+SOC single point with density of states (20 atoms, 45 k-points, 360-point k-mesh for the density of states): 56 s on 16 vCPUs (AMD EPYC).", "Together these used 89 vCPU-minutes and 5 s of an H100."]}}